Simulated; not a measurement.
{"formula": "Cs2PuI6", "space_group": "Fm-3m", "property": "band gap", "method": {"name": "HSE06, without phonons or spin–orbit coupling", "program": "dft", "known_error": "We have no test on such magnets, and in our tests on four magnetic dioxides of actinides HSE06 missed the measured gap by 0.3 eV on average."}, "notes": ["Whether the gap is direct is judged in the zone of the magnetic cell, which is twice as large as the crystal's primitive cell and folds its bands.", "Spin–orbit coupling, which is left out, splits a partly filled f shell, and may change this gap markedly.", "The remaining notes are on the crystal's structure and ground state.", "A partly filled 5f shell has several states in r²SCAN, and a calculation can end in one that is up to 0.1 eV per atom above the lowest, with another gap and another ranking of the magnetic orders.", "r²SCAN puts the filled 5f levels of plutonium too high and the empty ones too low, so the real gap may be much wider than r²SCAN's, as it was by 1.5 to 2 eV in our tests of three dioxides.", "r²SCAN+rVV10 can choose the wrong magnetic order, or give one to a crystal that really has none."], "caution": "The crystal's structure or ground state is in some doubt; see the notes after the results.", "structure": {"cell": {"a": 11.77}, "sites": [["Cs", "8c", 0.25, 0.25, 0.25], ["Pu", "4a", 0, 0, 0], ["I", "24e", 0.2533, 0, 0]], "relaxed_in": "r²SCAN+rVV10", "starting_structure": "a calculated one from the Alexandria database"}, "values": {"band_gap_eV": 1.34, "gap_type": "indirect", "least_direct_gap_eV": 1.39, "band_gap_with_spin_orbit_eV": null}, "ground_state": {"method": "r²SCAN+rVV10", "program": "dft", "energy_above_hull_meV_per_atom": 7, "band_gap_eV": 0.6, "band_gap_with_spin_orbit_eV": 0.53, "magnetic_order": "antiferromagnetic"}, "notes_on_the_results": {"notes": ["HSE06 with spin–orbit coupling isn't set up here for magnets. The change that the coupling makes in r²SCAN+rVV10 would leave a gap of 1.27 eV, but what it does to this partly filled shell there needn't hold in HSE06.", "The remaining notes are on the crystal's structure and ground state.", "The crystal lies 7 meV per atom above another structure of this formula, one built by analogy with a form of Cs₂PuCl₆, in space group P-3m1.", "The ground state's moments on plutonium are the spins alone, without the orbital moments that spin–orbit coupling brings. The real moments on plutonium, and their order, may be quite different, or they may vanish.", "In its magnetic order, a distortion strains the crystal by up to 0.8%, which is averaged out in the structure that is given.", "The ground state's band edges weren't searched for again with spin–orbit coupling, so its gap with that may be too wide."]}, "run_times": {"this_property": ["HSE06 single point with band energies, 2 runs (18 atoms, 16 k-points, bands at 3 k-points, spin-polarised): 15 to 35 min each on 32 vCPUs (Intel Xeon).", "PBEsol+U single point, 2 runs (18 atoms, 4 k-points, spin-polarised): 49 to 75 s each on 4 vCPUs (Intel Xeon).", "PBEsol+U search for the lowest filling of the orbitals (18 atoms, 4 k-points, spin-polarised, light settings): 8.1 min on 16 vCPUs (AMD EPYC).", "Together these used 29 vCPU-hours."]}}